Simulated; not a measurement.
{"formula": "Ti2(PO4)3", "space_group": "R-3c", "property": "relaxed structure and formation energy", "method": {"name": "r²SCAN", "program": "dft", "known_error": "On oxides and halides in our tests, it missed measured formation enthalpies by 0.07 eV per atom and volumes by 1% on average. Its competing phases and elements may have used one too. Put on one zero, their energies agreed within 0.13 meV per atom in nine of ten, but about one magnetic run in fifty ended in another state."}, "notes": ["A learned potential took the relaxation's first steps, and DFT finished it. No distortion of lower symmetry was looked for, except any that an order of spins or orbitals brings, so the crystal may be unstable against one.", "The hull is built from a list of measured and predicted phases of these elements, in the same method. Most of those were relaxed by a learned potential and then loosely by DFT, which in a few left the potential's cell as it was.", "In our tests the cohesive energies of 22 transition metals missed by 0.4 eV per atom on average, and a compound carries its elements' errors in proportion.", "The states at the Fermi level are averaged over about 0.1 eV.", "A label such as O1 counts that element's sites, in the structure's order.", "The formation energy is relative to ω-Ti (lower in r²SCAN than its usual form), black P (measured enthalpies usually start from red P or else from white P, which lies higher) and O₂ molecules.", "Our list of phases has no other structure of this formula, so none was compared.", "The relaxed crystal is itself among the listed phases, one from the Materials Project.", "r²SCAN can give a metal moments that are too large, or that the real one lacks, and can choose the wrong order."], "caution": "Some of these results are doubtful; see the notes after them.", "structure": {"cell": {"a": 8.575, "c": 21.917}, "sites": [["Ti", "12c", 0, 0, 0.1409], ["P", "18e", 0.2816, 0, 0.25], ["O", "36f", 0.0312, 0.1964, 0.1937], ["O", "36f", 0.0314, 0.1989, 0.9076]], "relaxed_in": "r²SCAN", "before_relaxation": {"source": "a calculated one from the Materials Project", "space_group": "R-3c", "cell": {"a": 8.58, "c": 21.756}, "sites": [["Ti", "12c", 0, 0, 0.1402], ["P", "18e", 0.2817, 0, 0.25], ["O", "36f", 0.0286, 0.1956, 0.1932], ["O", "36f", 0.0313, 0.199, 0.9086]]}}, "values": {"formation_energy_eV_per_atom": -2.616, "energy_above_hull_meV_per_atom": 55, "cohesive_energy_eV_per_atom": 5.77, "band_gap_eV": 0.0, "states_at_fermi_level_per_eV_per_atom": 0.43, "unenhanced_sommerfeld_coefficient_mJ_per_K2_per_mol_of_atoms": 1.01, "density_g_per_cm3": 2.72, "volume_Å3_per_atom": 13.68, "magnetic_order": "ferromagnetic", "kind_of_order_is_decided_in_this_method": false, "net_moment_μB_per_formula_unit": 1.0, "dimensions_of_bonding": 3, "is_polar": false, "nearest_neighbours_Å": {"P–O": 1.52, "Ti–O": 1.91}, "neighbours": {"Ti": "6 O (3 at 1.91 and 3 at 1.95 Å) [TiO₆ octahedron]", "P": "4 O (2 at 1.52 and 2 at 1.53 Å)", "O1": "1 P at 1.52 Å and 1 Ti at 1.95 Å (P–O–Ti 156°)", "O2": "1 P at 1.53 Å and 1 Ti at 1.91 Å (P–O–Ti 154°)"}, "lowest_mixture_of_other_formulas": [{"formula": "TiP2O7", "space_group": "P2_1/c", "share_of_atoms": 0.588, "formation_energy_eV_per_atom": -2.691, "structure_is_by_analogy": true}, {"formula": "Ti2O(PO4)2", "space_group": "C2/m", "share_of_atoms": 0.382, "formation_energy_eV_per_atom": -2.845, "structure_is_by_analogy": true}, {"formula": "O2", "space_group": "C2/m", "share_of_atoms": 0.029, "formation_energy_eV_per_atom": -0.028, "structure_is_from": "the Materials Project"}], "energy_above_that_mixture_meV_per_atom": 55}, "notes_on_the_results": {"notes": ["Through its 6 O, Ti shares corners with 6 P. Through its 4 O, P shares corners with 4 Ti.", "The magnetic order is undecided, since the lowest states are too close to rank with confidence.", "Its Fermi level lies about 0.2 eV below a gap of about 3.1 eV, with 2 holes between them for every 34 atoms. The crystal's carriers and moments are those of holes in its anions' p bands. A functional without exact exchange spreads such holes too far, and so can a hybrid on the same symmetric structure. A real crystal would probably trap them, on single anions or in bonds between two, and not be a magnetic metal."]}, "run_times": {"relaxation_and_ground_state": ["The learned potential PET-MAD, first guess at the structure, which DFT may not use (34 atoms): 16 s on 4 vCPUs (AMD EPYC).", "r²SCAN single point, 2 runs (34 atoms): 19 s (4×4×4 k-mesh, light settings) and 26 s (3×3×3 k-mesh, spin-polarised) on 4 vCPUs (AMD EPYC).", "r²SCAN single point, 11 runs: from 11 s (34 atoms, 4×4×4 k-mesh, spin-polarised, light settings) to 42 s (68 atoms, 32 k-points, spin-polarised, light settings) on 16 vCPUs (AMD EPYC), summing to 3.7 min.", "r²SCAN relaxation, 2 runs (34 atoms, 108 k-points): 10 s (4 steps) and 26 s (spin-polarised, 6 steps) on 16 vCPUs.", "r²SCAN single point with band energies, 2 runs (34 atoms, 6×6×6 k-mesh, spin-polarised): 31 s (bands at 22 k-points) and 46 s (bands at 65 k-points) on 16 vCPUs (AMD EPYC).", "Together these used 94 vCPU-minutes."]}}